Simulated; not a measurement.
{"formula": "MnGa2TeO8", "space_group": "Cmmm", "property": "lattice thermal conductivity", "of": {"temperature_K": 600}, "method": {"name": "the phonons' Boltzmann equation with three-phonon, four-phonon and isotope scattering but none by spins, and wave-like tunnelling between branches, on forces from r²SCAN+U", "program": "The DFT code, phono3py 4.13 and FourPhonon 1.3, with our own scripts for the force constants", "known_error": "In our test of r²SCAN near 300 K on 44 crystals that are bonded in three dimensions, it lay typically 13% above single crystals' measured values and 50% above polycrystals', and one in ten was off by a factor of 2. None of those was a metal or a magnet, or held hydrogen."}, "notes": ["The conductivity is a mean over directions, for the perfect lattice as it is at 0 K, whether or not that survives to this temperature.", "The force constants were fitted to the forces in 58 randomly displaced supercells, with Born charges found by perturbation theory with PBEsol+U, on the crystal as relaxed in that, with a U of 3.9 eV on Mn.", "The strongest bonds set the cubic forces' share, which says little of a loosely held atom.", "The carriers' medians are weighted by the heat that each mode carries, and that of the free path needn't be the product of the other two. These medians follow whichever modes still carry the heat, so more scattering can raise them.", "The carriers' speed along a direction is only its part that way, and the figures that name no direction are of the mean.", "Branches are counted from the lowest at each wavevector.", "The phonons' mesh has 686 wavevectors, and a listed mode's share of the heat is that of all its equivalent wavevectors together. The modes nearest Γ also stand for the longer waves that the mesh misses, so their shares, and those of the lowest frequencies, depend on the mesh.", "Tunnelling between branches is in the conductivity, and is left out of the shares of the heat and of the medians.", "The crystal is taken as perfectly ordered, and any mixing of its elements on one kind of site, as in a solid solution, would usually lower the conductivity, and greatly if their masses differ widely.", "An element's sites are numbered in the order in which the structure lists them.", "The heat capacity and the diffusivity too are the vibrations' alone.", "Wavevectors q are in the reciprocal axes of the conventional cell.", "The values leave out spin–orbit coupling.", "The remaining notes are on the crystal's structure and ground state.", "In our tests on oxides, the gap in r²SCAN with a U missed measured ones by 0.5 eV on average, and was about as often too wide as too narrow.", "r²SCAN+U can choose the wrong magnetic order, or give one to a crystal that really has none."], "structure": {"cell": {"a": 6.274, "b": 6.585, "c": 5.929}, "sites": [["Mn", "2a", 0, 0, 0], ["Ga", "4l", 0, 0.5, 0.2403], ["Te", "2d", 0, 0, 0.5], ["O", "4g", 0.2985, 0, 0], ["O", "4h", 0.3054, 0, 0.5], ["O", "8n", 0, 0.1883, 0.2505]], "relaxed_in": "r²SCAN+U (U = 1.7 eV on Mn)", "starting_structure": "a calculated one from the Alexandria database"}, "values": {"conductivity_W_per_m_K": 10, "conductivity_by_axis_W_per_m_K": {"a": 11, "b": 6.0, "c": 13}, "isotopically_pure_conductivity_W_per_m_K": 10, "conductivity_in_100_nm_grains_W_per_m_K": 7.2, "conductivity_by_axis_within_one_100_nm_grain_W_per_m_K": {"a": 8.0, "b": 4.1, "c": 9.4}, "frequency_below_which_heat_is_carried_in_100_nm_grains_cm-1": {"50%": 139, "90%": 361}, "percent_of_heat_by_the_lowest_three_branches_in_100_nm_grains": 53, "lattice_thermal_diffusivity_mm2_per_s": 2.8, "isochoric_heat_capacity_MJ_per_m3_K": 3.68, "heat_carriers": {"median_free_path_nm": 21, "median_speed_km_per_s": 4.1, "median_lifetime_ps": 4.6, "percent_of_heat_capacity_that_carries_half_the_heat": 1.0}, "heat_carriers_along_the_best_direction": {"median_speed_km_per_s": 3.7, "median_lifetime_ps": 4.1, "percent_of_heat_capacity_that_carries_half_the_heat": 0.58}, "heat_carriers_along_the_worst_direction": {"median_speed_km_per_s": 2.8, "median_lifetime_ps": 4.3, "percent_of_heat_capacity_that_carries_half_the_heat": 0.49}, "frequency_below_which_heat_is_carried_cm-1": {"50%": 100, "90%": 291}, "percent_of_heat_by_frequency_cm-1": {"0 to 50": 16, "50 to 100": 33, "100 to 150": 19, "150 to 200": 13, "200 to 250": 7, "250 to 300": 3, "300 to 350": 2, "350 to 400": 3, "over 400": 5}, "percent_of_heat_by_branch": {"1": 24, "2": 20, "3": 21, "4": 6, "5": 2, "6": 4, "7 to 36": 23}, "modes_that_carry_the_most_heat": [{"branch": 3, "at": "q = (0, 0, 1/7)", "equivalent_wavevectors": 2, "frequency_cm-1": 71, "speed_km_per_s": 8.7, "lifetime_ps": 36, "percent_of_heat": 5.5}, {"branch": 3, "at": "q = (1/7, 1/7, 0)", "equivalent_wavevectors": 4, "frequency_cm-1": 75, "speed_km_per_s": 8.6, "lifetime_ps": 13, "percent_of_heat": 3.1}, {"branch": 2, "at": "q = (1/7, 0, 1/7)", "equivalent_wavevectors": 4, "frequency_cm-1": 62, "speed_km_per_s": 5.3, "lifetime_ps": 26, "percent_of_heat": 2.5}, {"branch": 2, "at": "q = (0, 1/7, 0)", "equivalent_wavevectors": 2, "frequency_cm-1": 31, "speed_km_per_s": 4.2, "lifetime_ps": 75, "percent_of_heat": 2.3}, {"branch": 3, "at": "q = (1/7, 0, 0)", "equivalent_wavevectors": 2, "frequency_cm-1": 72, "speed_km_per_s": 9.2, "lifetime_ps": 15, "percent_of_heat": 2.3}, {"branch": 3, "at": "q = (1/7, 1/7, 1/7)", "equivalent_wavevectors": 8, "frequency_cm-1": 100, "speed_km_per_s": 7.7, "lifetime_ps": 6.4, "percent_of_heat": 2.1}, {"branch": 1, "at": "q = (0, 1/7, 0)", "equivalent_wavevectors": 2, "frequency_cm-1": 20, "speed_km_per_s": 2.8, "lifetime_ps": 150, "percent_of_heat": 2.0}, {"branch": 1, "at": "q = (0, 0, 1/7)", "equivalent_wavevectors": 2, "frequency_cm-1": 34, "speed_km_per_s": 4.1, "lifetime_ps": 59, "percent_of_heat": 2.0}], "heat_capacity_weighted_anharmonic_linewidth_percent_of_frequency": 2.1, "cubic_forces_at_classical_thermal_displacements_percent_of_harmonic": 17, "four_phonon_percent_of_heat_carrying_phonons_scattering": 14, "tunnelling_percent_of_conductivity": 5}, "ground_state": {"method": "r²SCAN+U", "program": "dft", "energy_above_hull_meV_per_atom": 32, "magnetic_order": "antiferromagnetic"}, "notes_on_the_results": {"notes": ["The forces are those of the antiferromagnetic state that was calculated, at 0 K. Its spins then have less symmetry than the crystal, so the fit averages the force constants over their domains, and misses the harmonic forces by 0.9%. Heat that the spins carry is left out, and so is their scattering of phonons. That scattering would lower the lattice's part, above all where the spins are disordered. In our test at 300 K, MnF₂, MnO and MnTe, and NiO and Fe₂O₃ with a U, came out at 0.7 to 1.4 times their measured conductivities, but Cr₂O₃ at 3.4 times.", "The conductivity would be 20% higher without four-phonon scattering, and 1% higher in the relaxation-time approximation.", "Our own correction for the longest sound waves, which phono3py's mesh samples poorly, gives 13% of the conductivity.", "The grains' walls are taken to scatter every phonon. The conductivity in grains includes 0.56 W/(m K) of tunnelling, which was calculated again with the walls' scattering added to the modes' widths. The values by axis within one grain include tunnelling.", "Tunnelling isn't calculated again for the mean values without four-phonon scattering and with one isotope of each element, but is held at 0.56 W/(m K).", "By the fitted force constants, the lowest optical mode at Γ is 134 cm⁻¹, with 100% of its kinetic energy on O (45% on O3 and 32% on O2); and the lowest mode of the waves that double the cell, at q = (0, 0, 1/2), is 94 cm⁻¹, moving the atoms mostly along b, with 51% of its kinetic energy on Ga, 39% on Te and 10% on O. A mode can be low because its atoms are heavy, so these shares needn't show which atom is held most loosely.", "A separate calculation of its harmonic spectrum, by frozen waves, found no imaginary mode at its own wavevectors."]}, "run_times": {"this_property": ["Drawing of randomly displaced supercells: 2 s on 4 vCPUs (AMD EPYC).", "r²SCAN+U single point, 62 runs (spin-polarised): from 20 s (72 atoms, 2×2×2 k-mesh) to 88 s (120 atoms, 12 k-points) on 16 vCPUs, summing to 48 min.", "PBEsol+U single point (24 atoms, 45 k-points, spin-polarised): 13 s on 4 vCPUs (AMD EPYC).", "PBEsol+U single point (24 atoms, 144 k-points, spin-polarised): 13 s on 16 vCPUs (AMD EPYC).", "PBEsol+U relaxation (24 atoms, 45 k-points, spin-polarised, 7 steps): 14 s on 16 vCPUs (AMD EPYC).", "PBEsol+U single point with band energies, 3 runs (24 atoms, 144 k-points, spin-polarised): from 10 s (bands at 10 k-points) to 25 s (bands at 96 k-points) on 16 vCPUs (AMD EPYC), summing to 46 s.", "PBEsol+U DFPT permittivity and Born charges with their ground state (24 atoms, 120 k-points, further k-points of its own for the field's response, spin-polarised): 87 s on 16 vCPUs (AMD EPYC).", "phono3py and FourPhonon, phonon Boltzmann transport with three-phonon scattering and randomly sampled four-phonon processes, after a fit of force constants to given forces (12 atoms, 686 three-phonon q-points): 4.4 min on 16 vCPUs (AMD EPYC).", "Together these used 15 vCPU-hours."]}}